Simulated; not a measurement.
{"formula": "CsAlBP2O8(OH)", "space_group": "P2_1/c", "property": "a calculation that gave no result", "of": {"calculation": "Bader's analysis"}, "method": {"name": "Bader's analysis, for the crystal as relaxed in r²SCAN", "program": "dft"}, "notes": ["The remaining notes are on the crystal's structure and ground state.", "The gap in r²SCAN is typically 20 to 30% too narrow, by our tests."], "structure": {"cell": {"a": 9.284, "b": 8.726, "c": 9.499, "beta": 104.72}, "sites": [["Cs", "4e", 0.1946, 0.382, 0.0569], ["Al", "4e", 0.1969, 0.6537, 0.4288], ["H", "4e", 0.3938, 0.0504, 0.0027], ["B", "4e", 0.343, 0.0336, 0.2021], ["P", "4e", 0.0707, 0.5727, 0.7012], ["P", "4e", 0.411, 0.7275, 0.2193], ["O", "4e", 0.0744, 0.5116, 0.3079], ["O", "4e", 0.0763, 0.654, 0.561], ["O", "4e", 0.0956, 0.6809, 0.831], ["O", "4e", 0.1999, 0.05, 0.2366], ["O", "4e", 0.3101, 0.0242, 0.0405], ["O", "4e", 0.3368, 0.6328, 0.315], ["O", "4e", 0.3345, 0.7173, 0.059], ["O", "4e", 0.4248, 0.1731, 0.2559], ["O", "4e", 0.4281, 0.6016, 0.7697]], "relaxed_in": "r²SCAN", "starting_structure": "a measured one from the Crystallography Open Database"}, "ground_state": {"method": "r²SCAN", "program": "dft", "energy_above_hull_meV_per_atom": 0, "magnetic_order": "none"}, "notes_on_the_results": {"notes": ["The DFT code has no result, since this run didn't finish."]}, "run_times": {"this_calculation": ["r²SCAN single point with Bader charges, stopped by an error, 3 runs (60 atoms, 60 k-points): 5.3 to 8.0 min each on 16 vCPUs (AMD EPYC), summing to 19 min."]}}